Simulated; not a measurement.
{"material": "amorphous SiO₂/largely crystalline HfO₂ with an oxide layer of 50% Ag and 50% Dy", "family": "dipole layers between amorphous silica and largely crystalline hafnia", "design": {"dopant": "Ag", "codopant": "Dy", "share": 50}, "added_cations_1e14_per_cm2": {"Ag": 3.63, "Dy": 3.63}, "method": "Learned potentials made this structure. NEP89 quenched the two films, and PET-MAD relaxed them, and then, with every mass set to 25 u, melted the middle of the stack at 5000 K, held it at 3200 K for 4.5 ps, cooled it to 1400 K in 9 ps and then to 100 K, and relaxed it. r²SCAN in our DFT code at 500 eV (PAW, Γ point, dipole correction) then relaxed it for up to 12 steps, towards 0.12 eV/Å. Atoms tagged 0 stayed where the potentials put them, and those tagged 2 moved as one body. The undoped stacks' and crystalline oxides' values were calculated beforehand in our DFT code, with the same PAW files. A threshold shift is the vacuum step of a blank, which is the same stack with a layer of HfO₂, less this stack's. The learned potential is poor for open 4f shells, so it melted Y in place of Dy, and only the DFT relaxation tells the two apart. There Dy is trivalent, with its 4f electrons held in the core, so their levels are left out of the gap.", "check_against_measurements": "This method missed its check: for six elements, differences between mean shifts were 0.32 V off, where 0.25 was allowed and predicting no change gives 0.44. That supports a large change's direction, and not its size. The other quantities are unchecked. No measured shift was compared for Ag. Measured with Dy alone, in other stacks: about −0.25 V from a 1 nm cap, of which an unknown share reached the interface (Van Elshocht et al., Journal of Vacuum Science and Technology B 27, 209, 2009).", "limits": "There is no silicon channel, gate metal or fixed charge, and the layer was put at the interface by hand. The potentials have no explicit long-range electrostatics. PET-MAD's energies favour large dipoles more than r²SCAN's do, so it probably exaggerates differences between layers. The slab's free faces can set its gap. The melt's height is fixed by an assumed volume for each oxide, which the added thickness mostly repeats.", "note": "This is one small glass. Its step scatters from glass to glass by 0.6 to 1.2 V, depending on the layer, so only the mean of many is a prediction. A state's shares are as our DFT code divides it among the atoms, and another division would give other shares.", "caution": "Some of these results are doubtful; see the notes after them.", "zero_of_the_shifts": "The blank only adds HfO₂ to HfO₂, which should shift nothing, yet its vacuum step lies 0.26 ± 0.05 V from that of the stack with no layer, for an unknown cause. So the zero of these shifts is unsure by about that much, and those from the blank were mostly more negative than the measured ones.", "threshold_shift_of_all_cells_V": {"mean": -0.834, "standard_error": 0.084, "cells": 120, "mean_from_the_stack_with_no_layer": -0.566}, "r2SCAN": {"vacuum_step_hafnia_less_silica_eV": -1.713, "slab_gap_eV": 2.728, "highest_filled_state_shares": {"Si": 0.03, "O": 0.4, "Hf": 0.0, "Ag": 0.57, "Dy": 0.0}, "lowest_empty_state_shares": {"Si": 0.03, "O": 0.54, "Hf": 0.16, "Ag": 0.21, "Dy": 0.05}, "threshold_shift_V": 0.112, "largest_force_left_eV_per_angstrom": 0.548, "dopants": {"Ag": {"effective_coordination_number": 3.63, "oxygen_bond_angstrom": 2.325, "share_of_its_oxygens_on_Si": 0.8, "share_of_its_oxygens_on_Hf": 0.27}, "Dy": {"effective_coordination_number": 4.7, "oxygen_bond_angstrom": 2.225, "share_of_its_oxygens_on_Si": 0.26, "share_of_its_oxygens_on_Hf": 0.79}}, "Si_O_Si_bridges": 43, "oxygens_on_one_Si": 10, "O_O_bonds": 0}, "structure_from_the_learned_potentials": {"cell_angstrom": [10.5, 10.5, 29.0], "elements": "Si Si Si Si O Si O O O O O O O O Si O Si O O O O Si Si O Si O Si Si O Si O Si O O Si O O Si Si O Si O O O Si O Si O O O O O O O O Si O O O Si O O O O O O Si O O O Si O O O O Hf Hf Hf O O Hf O Hf O Hf O O Hf O O Hf Hf O O Hf Hf O O Hf Hf O O O O Hf O O Hf O Hf O O Hf O O O O O O O Hf O O O O Hf Hf O O O O O Hf Hf O O O O O O O O Hf Hf Ag O Dy Dy O Ag O O O O O Ag Ag Dy Dy O", "tags": "1011010101001010100110011001000000101001000111001101111100101101010111101222222221111221111221211111112211122121212122121112112122111222121222221111111111111111", "positions_angstrom": [[5.131, 9.598, 11.778], [0.029, 0.477, 6.296], [3.03, 1.025, 12.738], [1.383, 1.146, 9.988], [0.359, 4.674, 5.657], [9.298, 2.597, 11.14], [9.82, 3.483, 7.679], [8.645, 1.268, 11.817], [0.684, 6.24, 7.867], [6.669, 10.063, 11.815], [0.181, 1.954, 5.645], [3.672, 9.9, 7.948], [10.096, 7.624, 10.117], [10.15, 7.222, 5.668], [4.549, 3.912, 9.608], [7.643, 7.976, 5.746], [10.298, 6.234, 9.237], [6.54, 6.491, 7.544], [8.519, 3.264, 5.376], [6.312, 10.153, 8.14], [2.91, 6.584, 11.461], [5.299, 6.483, 8.556], [2.772, 0.63, 7.347], [1.861, 0.494, 13.696], [8.198, 10.259, 11.409], [7.267, 3.893, 7.598], [9.726, 9.904, 8.817], [2.08, 5.143, 11.114], [4.418, 3.445, 8.047], [9.18, 8.419, 6.172], [9.658, 9.838, 5.497], [4.358, 3.107, 6.477], [4.987, 6.878, 5.465], [2.139, 1.494, 8.575], [8.654, 5.087, 12.998], [1.559, 10.446, 6.505], [5.005, 8.003, 12.133], [0.732, 6.16, 6.236], [6.57, 6.749, 5.956], [5.124, 7.948, 9.153], [3.713, 6.039, 6.128], [9.44, 8.628, 7.792], [3.912, 6.239, 7.732], [5.311, 2.799, 10.439], [5.034, 9.542, 8.799], [4.246, 5.748, 13.658], [8.556, 4.02, 8.553], [9.779, 0.637, 7.741], [4.27, 10.461, 12.812], [0.647, 7.852, 12.636], [2.232, 6.563, 5.735], [0.227, 2.192, 10.469], [5.411, 5.325, 9.659], [9.013, 9.08, 12.141], [8.38, 3.13, 9.889], [9.826, 7.705, 11.775], [7.074, 5.351, 5.305], [8.817, 5.601, 8.876], [9.25, 3.753, 12.263], [9.993, 3.36, 6.068], [0.723, 5.378, 10.248], [2.432, 1.027, 11.195], [3.708, 4.437, 5.78], [0.649, 10.147, 9.681], [3.584, 1.677, 6.388], [1.655, 4.491, 12.481], [7.146, 3.866, 5.974], [3.072, 4.254, 10.198], [4.545, 9.979, 10.321], [8.506, 10.102, 9.83], [3.83, 7.065, 12.762], [5.812, 2.971, 5.743], [0.753, 5.49, 20.062], [0.715, 6.534, 23.642], [7.718, 6.533, 23.635], [4.218, 10.414, 22.164], [5.967, 2.579, 23.265], [7.718, 10.416, 22.166], [5.967, 4.05, 21.872], [9.47, 6.578, 21.679], [9.467, 2.578, 23.271], [10.27, 7.776, 16.206], [6.118, 1.142, 19.404], [4.239, 7.847, 19.443], [10.493, 5.645, 15.96], [5.969, 6.577, 21.679], [9.468, 4.05, 21.881], [2.475, 1.271, 19.542], [5.552, 7.077, 15.766], [7.846, 2.277, 19.288], [9.347, 0.937, 19.515], [7.718, 5.164, 22.162], [7.714, 3.726, 23.692], [3.612, 2.43, 13.281], [0.718, 5.166, 22.167], [5.989, 5.254, 15.052], [4.221, 4.572, 15.98], [7.665, 10.426, 20.112], [9.581, 6.483, 19.512], [3.459, 6.904, 15.813], [2.06, 0.286, 17.855], [0.373, 0.115, 15.939], [2.464, 1.33, 21.682], [2.466, 9.302, 21.881], [1.017, 1.838, 16.77], [0.75, 0.335, 20.095], [9.394, 9.903, 18.13], [0.716, 10.416, 22.168], [5.969, 1.327, 21.682], [0.69, 9.159, 17.414], [2.464, 6.581, 21.684], [7.816, 5.392, 20.038], [4.218, 5.165, 22.163], [2.451, 8.534, 16.429], [4.219, 6.531, 23.637], [7.219, 4.231, 16.074], [9.466, 9.301, 21.876], [4.218, 3.724, 23.69], [4.21, 0.424, 19.974], [5.968, 9.299, 21.875], [4.093, 4.282, 18.073], [5.409, 2.839, 18.535], [7.626, 7.681, 18.935], [0.717, 1.284, 23.642], [2.862, 6.031, 17.724], [2.495, 6.754, 19.556], [2.467, 2.578, 23.268], [2.556, 2.837, 18.268], [7.716, 8.975, 23.692], [0.714, 8.976, 23.693], [9.394, 5.364, 14.419], [0.908, 3.584, 15.787], [5.926, 6.76, 19.593], [2.466, 7.829, 23.269], [4.218, 8.973, 23.691], [0.718, 3.727, 23.695], [4.036, 5.256, 19.999], [7.718, 1.284, 23.641], [10.206, 2.126, 18.102], [4.217, 1.282, 23.637], [2.468, 4.051, 21.879], [9.467, 1.33, 21.685], [5.968, 7.827, 23.265], [9.466, 7.828, 23.265], [4.202, 9.439, 17.596], [5.804, 5.497, 18.112], [2.576, 4.063, 14.28], [1.257, 9.063, 14.305], [7.056, 4.952, 13.306], [2.364, 8.488, 10.131], [1.769, 6.024, 15.174], [8.911, 6.398, 12.073], [9.498, 5.467, 17.781], [6.194, 10.414, 17.795], [3.161, 7.966, 13.951], [5.614, 3.317, 12.566], [6.437, 1.536, 9.089], [7.655, 8.989, 17.325], [7.57, 4.092, 18.148], [0.749, 7.842, 19.031]]}, "structure_after_r2SCAN": {"cell_angstrom": [10.5, 10.5, 29.0], "elements": "Si Si Si Si O Si O O O O O O O O Si O Si O O O O Si Si O Si O Si Si O Si O Si O O Si O O Si Si O Si O O O Si O Si O O O O O O O O Si O O O Si O O O O O O Si O O O Si O O O O Hf Hf Hf O O Hf O Hf O Hf O O Hf O O Hf Hf O O Hf Hf O O Hf Hf O O O O Hf O O Hf O Hf O O Hf O O O O O O O Hf O O O O Hf Hf O O O O O Hf Hf O O O O O O O O Hf Hf Ag O Dy Dy O Ag O O O O O Ag Ag Dy Dy O", "tags": "1011010101001010100110011001000000101001000111001101111100101101010111101222222221111221111221211111112211122121212122121112112122111222121222221111111111111111", "positions_angstrom": [[5.167, 9.461, 11.734], [0.029, 0.477, 6.296], [3.252, 1.081, 12.607], [1.386, 1.088, 9.966], [0.359, 4.674, 5.657], [9.31, 2.537, 11.08], [9.82, 3.483, 7.679], [8.661, 1.227, 11.804], [0.684, 6.24, 7.867], [6.67, 10.035, 11.924], [0.181, 1.954, 5.645], [3.672, 9.9, 7.948], [10.172, 7.587, 10.12], [10.15, 7.222, 5.668], [4.614, 3.874, 9.589], [7.643, 7.976, 5.746], [10.331, 6.188, 9.247], [6.54, 6.491, 7.544], [8.519, 3.264, 5.376], [6.342, 10.036, 8.049], [2.975, 6.371, 11.468], [5.299, 6.483, 8.556], [2.772, 0.63, 7.347], [2.223, 0.993, 13.893], [8.197, 10.214, 11.422], [7.267, 3.893, 7.598], [9.726, 9.904, 8.817], [2.118, 4.96, 11.086], [4.418, 3.445, 8.047], [9.18, 8.419, 6.172], [9.658, 9.838, 5.497], [4.358, 3.107, 6.477], [4.987, 6.878, 5.465], [2.139, 1.494, 8.575], [8.865, 5.028, 12.992], [1.559, 10.446, 6.505], [5.101, 7.851, 11.994], [0.732, 6.16, 6.236], [6.57, 6.749, 5.956], [5.087, 7.939, 9.16], [3.713, 6.039, 6.128], [9.44, 8.628, 7.792], [3.912, 6.239, 7.732], [5.464, 2.766, 10.33], [5.048, 9.523, 8.76], [4.48, 5.496, 13.53], [8.556, 4.02, 8.553], [9.779, 0.637, 7.741], [4.103, 10.16, 12.778], [0.938, 8.234, 12.429], [2.232, 6.563, 5.735], [0.244, 2.133, 10.438], [5.408, 5.327, 9.667], [9.007, 9.02, 12.129], [8.387, 3.076, 9.849], [10.029, 7.785, 11.776], [7.074, 5.351, 5.305], [8.817, 5.601, 8.876], [9.328, 3.721, 12.153], [9.993, 3.36, 6.068], [0.773, 5.306, 10.228], [2.395, 0.894, 11.214], [3.708, 4.437, 5.78], [0.652, 10.106, 9.662], [3.584, 1.677, 6.388], [1.697, 4.207, 12.401], [7.146, 3.866, 5.974], [3.115, 4.1, 10.163], [4.643, 9.994, 10.307], [8.497, 10.07, 9.838], [4.026, 6.806, 12.662], [5.812, 2.971, 5.743], [0.722, 4.922, 19.756], [0.676, 5.919, 23.314], [7.679, 5.919, 23.307], [4.179, 9.8, 21.837], [5.928, 1.964, 22.937], [7.678, 9.802, 21.838], [5.928, 3.435, 21.544], [9.43, 5.964, 21.352], [9.427, 1.964, 22.944], [10.158, 7.134, 16.216], [6.062, 0.495, 19.078], [4.241, 7.198, 19.085], [10.71, 5.132, 15.909], [5.929, 5.963, 21.352], [9.429, 3.435, 21.553], [2.452, 0.692, 19.232], [5.856, 6.738, 15.786], [7.762, 1.654, 18.967], [9.284, 0.324, 19.141], [7.679, 4.55, 21.834], [7.674, 3.112, 23.364], [4.087, 2.403, 12.846], [0.679, 4.552, 21.84], [6.12, 4.916, 14.955], [4.263, 4.206, 15.734], [7.63, 9.809, 19.793], [9.56, 5.936, 19.206], [3.497, 6.424, 15.623], [2.039, -0.24, 17.541], [0.485, -0.424, 15.57], [2.425, 0.715, 21.355], [2.427, 8.688, 21.553], [1.048, 1.363, 16.486], [0.701, -0.258, 19.742], [9.257, 9.364, 17.695], [0.676, 9.802, 21.84], [5.93, 0.712, 21.354], [0.574, 8.626, 17.139], [2.424, 5.966, 21.356], [7.78, 4.807, 19.728], [4.178, 4.551, 21.836], [2.408, 8.041, 16.195], [4.18, 5.917, 23.31], [7.239, 3.616, 15.76], [9.427, 8.686, 21.548], [4.179, 3.11, 23.363], [4.156, -0.222, 19.663], [5.929, 8.684, 21.548], [4.067, 3.697, 17.802], [5.264, 2.157, 18.224], [7.613, 7.073, 18.581], [0.678, 0.67, 23.315], [2.702, 5.431, 17.433], [2.456, 6.207, 19.258], [2.428, 1.964, 22.94], [2.483, 2.282, 17.97], [7.677, 8.361, 23.365], [0.675, 8.362, 23.365], [9.532, 4.961, 14.446], [1.021, 3.168, 15.64], [5.941, 6.136, 19.26], [2.427, 7.214, 22.941], [4.179, 8.359, 23.364], [0.678, 3.112, 23.367], [3.994, 4.632, 19.673], [7.678, 0.669, 23.314], [10.118, 1.543, 17.722], [4.177, 0.668, 23.309], [2.428, 3.437, 21.551], [9.428, 0.715, 21.358], [5.928, 7.213, 22.937], [9.427, 7.213, 22.938], [4.182, 9.055, 17.074], [5.826, 4.821, 17.817], [2.662, 3.55, 14.125], [1.885, 9.243, 14.081], [7.251, 5.052, 13.226], [2.371, 8.383, 10.239], [1.902, 5.576, 14.882], [9.338, 6.405, 12.275], [9.523, 4.784, 17.587], [6.173, 9.764, 17.468], [3.422, 7.667, 13.905], [6.069, 3.422, 12.313], [6.446, 1.458, 8.924], [7.504, 8.224, 16.829], [7.656, 3.475, 17.832], [0.743, 7.324, 18.801]]}, "notes_on_the_results": {"known_limit": "Where our DFT code holds a lanthanide's 4f shell in the core, it uses pslibrary's PAW files with an added f projector. That projector was set by agreement with VASP, so a repeat in VASP isn't wholly independent. "}, "run_times": ["melt and quench of 2 cells with the learned potential PET-MAD, 64 runs (160 atoms): 2,062 to 4,887 s each on 4 vCPUs (AMD EPYC, Intel Xeon).", "r²SCAN relaxation in our DFT code, 120 runs (160 atoms): 135 to 909 s each on 16 vCPUs (AMD EPYC, Intel Xeon).", "HSE06 single point in our DFT code, 3 runs (160 atoms): 547 to 818 s each on 16 vCPUs (AMD EPYC)."]}